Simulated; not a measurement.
{"formula": "Mg4MnSe5", "space_group": "I-4", "property": "electric field gradients and quadrupole couplings", "method": {"name": "r²SCAN+rVV10", "program": "dft", "known_error": "In our tests on 74 crystals, none a known magnet or with a U, 83 quadrupole couplings lay typically 10% from the measured ones, but small ones can be far off, and in four salts with nearly degenerate d orbitals Fe's Mössbauer splittings were mostly 1.6 to 3 times too large."}, "notes": ["The gradients are for atoms at rest. Vzz is the tensor's principal value of largest size. A coupling is the size of eQVzz/h, for the isotope's tabulated quadrupole moment Q (Stone, IAEA, INDC(NDS)-0833, 2021). A site's number counts its element's sites in the structure's order.", "The gradients are those of the magnetic state, whose order, uneven filling of the orbitals or slight distortion can give a site a gradient or an asymmetry that the structure's symmetry forbids. Where it makes a site's atoms differ, the largest is given. An NQR line leaves out the hyperfine field of that order, which would split it.", "The remaining notes are on the crystal's structure and ground state.", "Without a U, the gap in r²SCAN+rVV10 of a compound with moments on an open d shell can be several times too narrow.", "r²SCAN+rVV10 can choose the wrong magnetic order, or give one to a crystal that really has none."], "caution": "Some of these results are doubtful; see the notes after them.", "structure": {"cell": {"a": 9.348, "c": 5.913}, "sites": [["Mg", "8g", 0.1002, 0.2994, 0.4993], ["Mn", "2a", 0, 0, 0], ["Se", "2c", 0, 0.5, 0.25], ["Se", "8g", 0.0988, 0.8013, 0.7525]], "relaxed_in": "r²SCAN+rVV10", "starting_structure": "a calculated one, made by putting other elements into a structure from the Materials Project or the Crystallography Open Database and relaxing it with the learned potential PET-OMat"}, "values": {"sites": {"Mg": {"Vzz_1e21_V_per_m2": 0.035, "asymmetry": 0.88, "isotope": "25Mg", "quadrupole_coupling_size_MHz": 0.167, "highest_NQR_line_MHz": 0.045}, "Mn": {"Vzz_1e21_V_per_m2": 0.028, "asymmetry": 0.01, "Vzz_axis": "along c", "isotope": "55Mn", "quadrupole_coupling_size_MHz": 0.221, "highest_NQR_line_MHz": 0.066}, "Se1": {"Vzz_1e21_V_per_m2": 0.022, "asymmetry": 0.1}, "Se2": {"Vzz_1e21_V_per_m2": 1.82, "asymmetry": 0.13}}}, "ground_state": {"method": "r²SCAN+rVV10", "program": "dft", "energy_above_hull_meV_per_atom": 31, "magnetic_order": "antiferromagnetic", "kind_of_order_is_decided_in_this_method": false}, "notes_on_the_results": {"notes": ["By Löwdin's projections, Mn's d orbitals hold 5.33 electrons, and dxy + dx²−y² − (dxz + dyz)/2 − dz² is 0.00, with z along the axis of Vzz. These counts move charge from anions to cations, so they compare only between sites with like neighbours, and to about 0.03 electron. A positive imbalance makes Vzz more positive, but uneven p orbitals, which aren't counted, often outweigh it.", "Where the asymmetry is near 1, Vzz's sign and axis say little.", "The remaining notes are on the crystal's structure and ground state.", "The magnetic order is undecided, since the lowest states are too close to rank with confidence.", "The gap depends on the order: in r²SCAN+rVV10 and on the same k-points, another state, with a net moment of 5.0 μB per formula unit, has a gap that is 0.21 eV narrower."]}, "run_times": {"this_property": ["r²SCAN+rVV10 single point with electric field gradients (20 atoms, 96 k-points, spin-polarised): 67 s on 16 vCPUs (AMD EPYC).", "r²SCAN+rVV10 single point (20 atoms, 96 k-points, spin-polarised): 1.8 min on 16 vCPUs (AMD EPYC).", "Together these used 47 vCPU-minutes."]}}